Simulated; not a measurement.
{"formula": "MgSiO3", "space_group": "R-3", "property": "point defect", "of": {"defect": "interstitial Si"}, "method": {"name": "r²SCAN supercell at one k-point, searched from several starting structures in PBEsol, corrected for its size, and set against HSE06's band edges", "program": "VASP 6.6.1, with our DFT code for the band edges and the permittivity, and pydefect 0.10.1 for the correction"}, "notes": ["Charges from +4 to −2 were calculated, in a supercell of 80 atoms whose images lie 9.5 Å apart. There, at one mean-value k-point, away from Γ, VASP relaxed 26 defect structures with PBEsol, and then, with r²SCAN, the best at each charge that the defect held. A relaxation stops, often at its first step in the second functional, once it is predicted to gain under 4 meV more in the first or 8 meV in the second, and that gain is counted. One that runs out of steps may have up to 50 meV left. The size correction (after Kumagai and Oba) uses a static permittivity of 9.2 to 9.3 by axis.", "The remaining notes are on the crystal's structure and ground state.", "The gap in r²SCAN is typically 20 to 30% too narrow, by our tests."], "caution": "Some of these results are doubtful; see the notes after them.", "values": {"host_band_gap_eV": 8.13, "stable_charges": null, "transition_levels": [{"charges": "+4/+2", "above_valence_band_eV": null, "below_conduction_band_eV": null}, {"charges": "+2/+1", "above_valence_band_eV": null, "below_conduction_band_eV": null}, {"charges": "+1/0", "above_valence_band_eV": 6.37, "below_conduction_band_eV": 1.77}, {"charges": "0/-2", "above_valence_band_eV": 7.0, "below_conduction_band_eV": 1.14}], "formation_energy_with_fermi_level_at_valence_band_top_eV": {"+4": -10.95, "+2": null, "+1": 3.77, "0": 10.14, "-1": 17.49, "-2": 24.14}, "formation_energy_with_fermi_level_in_mid_gap_eV": 5.32, "growth_for_these_energies": {"favours_the_defect": "most", "chemical_potentials_from_elements_at_0_K_eV": {"Si": 0.0}, "in_equilibrium_with": ["the phases into which the crystal would decompose, in its place", "elemental Si"]}, "opposite_growth": {"chemical_potentials_from_elements_at_0_K_eV": {"Si": -6.86}, "in_equilibrium_with": ["the phases into which the crystal would decompose, in its place", "O₂ gas at 1000 K and 1 bar", "solid SiO₂ from the Materials Project"], "adds_to_formation_energy_eV": 6.86}, "unpaired_electrons": {"+4": 0, "+2": 0, "+1": 1, "0": 0, "-2": 0}}, "structure": {"cell": {"a": 4.731, "c": 13.562}, "sites": [["Mg", "6c", 0, 0, 0.1404], ["Si", "6c", 0, 0, 0.3422], ["O", "18f", 0.0113, 0.3807, 0.9264]], "relaxed_in": "r²SCAN", "starting_structure": "a calculated one from the Materials Project"}, "ground_state": {"method": "r²SCAN", "program": "our DFT code", "energy_above_hull_meV_per_atom": 109, "magnetic_order": "none"}, "notes_on_the_results": {"notes": ["Aligned by the mean electrostatic potential, HSE06's valence-band top lies 0.89 eV below r²SCAN's, and its conduction-band bottom 0.16 eV above r²SCAN's, whose gap is 7.09 eV with the supercell's settings. Unless it is said below, a deep level stays put while those edges move, so its depth changes by that edge's shift.", "The level (0/−2) takes more than one electron at once (negative U), and there the charge −1 lies 0.35 eV higher.", "At a charge of +1, with one unpaired electron and 48% of the atoms' spin on one Si, it has 3 O at 1.77 Å and 1 Si at 2.10 Å, and one Mg atom has moved 1.4 Å away from it. At a charge of +4, it has 6 O at 1.77 Å. At a charge of 0, it has 3 O at 1.95 Å and 1 Si at 2.08 Å. At a charge of −2, it has 1 O at 1.63 Å, and one O atom has moved 1.0 Å away from it.", "At a charge of +2 it or the atoms near it can rearrange, but the best such structure that was found misses being stable by 0.41 eV where it comes nearest: it has 3 O at 1.69 to 1.74 Å.", "These energies put the crystal 102 meV per atom above its competing phases of other formulas, so it is taken as level with them, which narrows the chemical potentials' range or fixes them.", "The following capture's numbers are only for information, and aren't settled, since the energy of one of its two charges isn't. At a charge of +1 the defect can capture a hole from the valence-band top, which frees 4.50 eV. The atoms then move, by 10.3 amu^½ Å in mass-weighted distance, and give 1.03 eV to phonons, so the emission peaks at 3.47 eV. Of that relaxation, 0.50 eV is the correction for the cell's size, mostly for the ions' polarisation beyond it. The motion and its forces are only those within the cell. By the forces that set off that motion, the phonons' mean energy is 124 meV, and so the Huang–Rhys factor is 8.3. That makes the band 0.84 eV wide at half its height in the cold, and 0.85 eV at 300 K. The two states' parabolas cross 2.9 eV up, which is the classical barrier to capture without light. Any error in HSE06's gap passes into these energies. This capture is at the level (+2/+1), 4.50 eV above the valence-band top and 3.63 eV below the conduction-band bottom. That isn't among the levels above, since the state at a charge of +2 misses being stable by 0.41 eV where it comes nearest. In that state, it has 3 O at 1.69 to 1.74 Å.", "The closed shell at a charge of +2 came out unstable beside a stable open one, from whose structure it wasn't started. So a lower form or spin of it may have been missed, and its energy and levels aren't settled.", "These numbers aren't settled, and are only for information. The charges that came out stable are +4, +1, 0 and −2. With the Fermi level at the valence-band top, the formation energy came out at −0.73 eV at a charge of +2. Counted from the valence-band top, the runs put the level (+4/+1) at 4.91 eV.", "With the Fermi level at the valence-band top, the formation energy is −4.72 eV at a charge of +3. By these runs that charge is never stable.", "O₂ is taken as no richer than at 1000 K and 1 bar, and all else is at 0 K. With the Fermi level less than 2.74 eV above the valence-band top its energy is below zero, so it would form until it had pushed the Fermi level back. No growth is in equilibrium with so unstable a crystal. Its own atoms' chemical potentials are on average 0.10 eV higher than those that are used, and one element's may be many times that, which would shift the formation energies, but not the levels.", "The size correction reaches 4.2 eV, so the energy at a charge of +4 is less sure. Each charge's spin was chosen at a k-point that splits degenerate levels, and in PBEsol unless another came close there, so a higher one may be the true one. Only its likeliest places were calculated, so a lower one may have been missed. Only the nearest neighbours are listed, so longer bonds may be left out. HSE06 often makes so wide a gap too narrow, by a few tenths of an eV or, in the widest, by over 2 eV, so levels may lie further from one edge or both than is given, and one just inside the true gap may be missed. The edges' error also passes into the formation energies of charged states, and of those with a shallow or localised carrier.", "The remaining notes are on the crystal's structure and ground state.", "The crystal lies 109 meV per atom above another structure of this formula, a measured one (COD 1548551) in space group P2_1/c."], "on_the_method": {"known_error": "This sort of defect wasn't checked systematically, but donors' levels deeper than 0.1 eV were 0.4 eV from measured ones on average, and anion vacancies' 0.6 eV; formation energies were 0.5 eV off for Schottky and Frenkel pairs, nearly all in halides, and a like calculation of neutral oxygen vacancies was 0.8 eV off."}}, "run_times": {"this_property": ["Our DFT code, r²SCAN single point (10 atoms, 100 k-points): 5 s on 4 vCPUs (AMD EPYC).", "Our DFT code, HSE06 single point with band energies (10 atoms, 4×4×4 k-mesh, bands at 1 k-point): 11 s on 16 vCPUs (AMD EPYC).", "Our DFT code, r²SCAN single point with band energies (10 atoms, 6×6×6 k-mesh, bands at 4 k-points): 7 s on 4 vCPUs (AMD EPYC).", "Our DFT code, r²SCAN DFPT Γ-point phonons, permittivity and Born charges with their ground state (10 atoms, 100 k-points, further k-points of its own for the field's response): 11 s on 16 vCPUs (AMD EPYC).", "pydefect, finite-size charge corrections, 29 runs: 2 to 3 s each on 4 vCPUs, summing to 61 s.", "Its runs, timed or not, include those on the perfect crystal, and any on an element, but not those behind its hull of competing phases."]}}